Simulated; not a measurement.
{"formula": "LiCl2", "space_group": "P-1", "property": "band gap", "method": {"name": "HSE06, without phonons or spin–orbit coupling, but for the values that name the coupling", "program": "dft"}, "notes": ["Coordinates of k are in the reciprocal axes of the conventional cell."], "caution": "The crystal's structure or ground state is in some doubt; see the notes after the results.", "structure": {"cell": {"a": 3.835, "b": 4.847, "c": 7.049, "alpha": 105.27, "beta": 80.59, "gamma": 92.24}, "sites": [["Li", "2i", 0.2655, 0.2206, 0.4231], ["Cl", "2i", 0.0662, 0.1959, 0.0829], ["Cl", "2i", 0.2931, 0.7031, 0.3641]], "relaxed_in": "r²SCAN+rVV10", "starting_structure": "a calculated one from the Alexandria database"}, "values": {"band_gap_eV": 4.15, "gap_type": "direct", "valence_top_at": "zone-boundary point k = (0.5, 0.5, 0)", "conduction_bottom_at": "zone-boundary point k = (0.5, 0.5, 0)", "least_direct_gap_eV": 4.15, "band_gap_with_spin_orbit_eV": 4.15}, "ground_state": {"method": "r²SCAN+rVV10", "program": "dft", "energy_above_hull_meV_per_atom": 48, "band_gap_eV": 3.04, "magnetic_order": "none"}, "notes_on_the_results": {"notes": ["Spin–orbit coupling doesn't change the gap in r²SCAN on this structure, and so is taken not to change HSE06's.", "The remaining notes are on the crystal's structure and ground state.", "The crystal's relaxation moved far from the starting structure."], "on_the_method": {"known_error": "In our tests on ten ionic halides to which it gave 4 to 6 eV, HSE06 was 1.1 to 2.6 eV narrower than the measured band gap."}}, "run_times": {"this_property": ["HSE06 single point with band energies (6 atoms, 48 k-points, bands at 9 k-points): 5 s on 16 vCPUs (AMD EPYC).", "r²SCAN single point, 2 runs (6 atoms): 5 s (72 k-points) and 7 s (350 k-points) on 4 vCPUs (AMD EPYC).", "r²SCAN single point with band energies, 3 runs (6 atoms, 72 k-points): from 5 s (bands at 112 k-points) to 8 s (bands at 261 k-points) on 4 vCPUs (AMD EPYC), summing to 18 s.", "r²SCAN+SOC single point with band energies (6 atoms, 72 k-points, with a search for the band edges over many further k-points): 4 s on 16 vCPUs (AMD EPYC).", "Together these used 4.4 vCPU-minutes.", "Of these, the runs added for a study of the band edges with spin–orbit coupling (methods run: r²SCAN, r²SCAN+SOC) used 3.1 vCPU-minutes.", "A calculation may also rest on runs that weren't added for it."]}}